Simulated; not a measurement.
{"formula": "HfMoGa2", "space_group": "Pnma", "property": "relaxed structure and formation energy", "method": {"name": "r²SCAN", "program": "dft", "known_error": "On alloys and other crystals with few anions or none in our tests, it missed measured formation enthalpies by 0.05 eV per atom and volumes by 1.5% on average. Its competing phases and elements may have used any of our builds. Put on one zero, their energies agreed within 0.13 meV per atom in nine of ten, but about one magnetic run in fifty ended in another state."}, "notes": ["A learned potential took the relaxation's first steps, and DFT finished it. No distortion of lower symmetry was looked for, except any that an order of spins or orbitals brings, so the crystal may be unstable against one.", "The values with spin–orbit coupling rest on a further run, with no atom moved. All the others leave it out.", "The hull is built from a list of measured and predicted phases of these elements, in the same method. Most of those were relaxed by a learned potential and then loosely by DFT, which in a few left the potential's cell as it was.", "In our tests the cohesive energies of 22 transition metals missed by 0.4 eV per atom on average, and a compound carries its elements' errors in proportion.", "The states at the Fermi level are averaged over about 0.1 eV.", "A label such as Ga1 counts that element's sites, in the structure's order.", "The formation energy is relative to hcp Hf, bcc Mo and α-Ga.", "Our list of phases has no other structure of this formula, so none was compared."], "values": {"formation_energy_eV_per_atom": -0.37, "energy_above_hull_meV_per_atom": 68, "cohesive_energy_eV_per_atom": 4.79, "band_gap_eV": 0.0, "states_at_fermi_level_per_eV_per_atom": 0.39, "unenhanced_sommerfeld_coefficient_mJ_per_K2_per_mol_of_atoms": 0.93, "density_g_per_cm3": 10.31, "volume_Å3_per_atom": 16.67, "magnetic_order": "none", "formation_energy_with_spin_orbit_eV_per_atom": -0.371, "band_gap_with_spin_orbit_eV": 0.0, "states_at_fermi_level_with_spin_orbit_per_eV_per_atom": 0.39, "dimensions_of_bonding": 3, "is_polar": false, "nearest_neighbours_Å": {"Ga–Ga": 2.55, "Mo–Ga": 2.63, "Hf–Ga": 2.74}, "neighbours": {"Hf": "7 Ga at 2.74 to 2.99 Å, 5 Mo (2 at 3.09, 2 at 3.12 and 1 at 3.37 Å) and 4 Hf (2 at 3.62 and 2 at 3.72 Å) [1 more Ga at 3.66 Å]", "Mo": "5 Ga at 2.63 to 2.84 Å, 2 Mo at 2.73 Å and 5 Hf (2 at 3.09, 2 at 3.12 and 1 at 3.37 Å)", "Ga1": "3 Ga (2 at 2.55 and 1 at 2.63 Å), 2 Mo at 2.70 and 2.84 Å and 4 Hf (2 at 2.74 and 2 at 2.82 Å)", "Ga2": "3 Ga (2 at 2.55 and 1 at 2.63 Å), 3 Mo (2 at 2.63 and 1 at 2.71 Å) and 3 Hf (2 at 2.87 and 1 at 2.99 Å)"}, "lowest_mixture_of_other_formulas": [{"formula": "Hf2Mo3Ga4", "space_group": "Pnma", "share_of_atoms": 0.75, "formation_energy_eV_per_atom": -0.417, "structure_is_by_analogy": true}, {"formula": "HfGa2", "space_group": "I4_1/amd", "share_of_atoms": 0.25, "formation_energy_eV_per_atom": -0.501, "structure_is_from": "the Materials Project"}], "energy_above_that_mixture_meV_per_atom": 68}, "structure": {"cell": {"a": 7.118, "b": 3.615, "c": 10.363}, "sites": [["Hf", "4c", 0.2363, 0.25, 0.1983], ["Mo", "4c", 0.4482, 0.25, 0.9078], ["Ga", "4c", 0.0619, 0.25, 0.8403], ["Ga", "4c", 0.2954, 0.25, 0.4842]], "relaxed_in": "r²SCAN", "before_relaxation": {"source": "a calculated one from the Alexandria database", "space_group": "Pnma", "cell": {"a": 7.161, "b": 3.633, "c": 10.448}, "sites": [["Hf", "4c", 0.2377, 0.25, 0.198], ["Mo", "4c", 0.4488, 0.25, 0.9075], ["Ga", "4c", 0.0613, 0.25, 0.8394], ["Ga", "4c", 0.295, 0.25, 0.4846]]}}, "notes_on_the_results": {"notes": ["No lower state came from starting with parallel or opposed spins."]}, "run_times": {"relaxation_and_ground_state": ["The learned potential PET-MAD, first guess at the structure, which DFT may not use (16 atoms): 13 s on 4 vCPUs (Intel Xeon).", "r²SCAN single point, 3 runs (16 atoms): from 23 s (120 k-points, light settings) to 43 s (40 k-points, spin-polarised) on 4 vCPUs (Intel Xeon), summing to 99 s.", "r²SCAN single point, 9 runs: from 8 s (16 atoms, 120 k-points, spin-polarised, light settings) to 50 s (32 atoms, 72 k-points, spin-polarised, light settings) on 16 vCPUs, summing to 3.7 min.", "r²SCAN relaxation (16 atoms, 150 k-points, 7 steps): 29 s on 16 vCPUs (Intel Xeon).", "r²SCAN single point with band energies (16 atoms, 168 k-points, bands at 170 k-points): 25 s on 16 vCPUs (Intel Xeon).", "r²SCAN single point with density of states (16 atoms, 72 k-points, 576-point k-mesh for the density of states): 16 s on 16 vCPUs (Intel Xeon).", "r²SCAN+SOC single point with density of states (16 atoms, 72 k-points, 576-point k-mesh for the density of states): 1.7 min on 16 vCPUs (Intel Xeon).", "Together these used 1.9 vCPU-hours."]}}